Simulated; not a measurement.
{"material": "amorphous Si₅₇Sr₂₂Zr₁₅Al₆ oxide", "nominal_atomic_percent": {"Al": 2.18, "O": 63.64, "Si": 20.73, "Sr": 8.0, "Zr": 5.45}, "how_its_cells_were_made": "The learned potential PET-MAD-S 1.6 cooled 6 melts of about 100 atoms (starting temperature 4000 to 4200 K) at 89 to 92 K/ps, with its pressure corrected to DFT's, to 45% of their starting temperature, and then to 300 K in a few ps. VASP, in r²SCAN+rVV10 without spin, then relaxed each glass's atoms and volume at 0 K. Springs kept the hot anions from pairing. So fast a quench leaves more disorder than a real glass has, and the composition may really crystallise or unmix.", "cell": "Number 2 of 6. One cell's values scatter about the glass's.", "atoms_in_the_cell": {"Al": 2, "O": 63, "Si": 21, "Sr": 8, "Zr": 5}, "structure": {"method": "A learned potential's quench, last relaxed in r²SCAN+rVV10 by our DFT code.", "cubic_cell_side_angstrom": 11.187, "positions_angstrom": {"Al": [[8.35, 2.66, 4.15], [8.24, 9.4, 4.88]], "O": [[9.95, 10.55, 8.55], [4.48, 2.39, 8.64], [2.35, 7.69, 4.7], [0.32, 9.46, 6.67], [7.64, 9.57, 0.13], [8.19, 7.32, 10.11], [3.2, 1.65, 1.27], [0.14, 10.56, 4.34], [0.15, 3.9, 4.74], [5.41, 1.41, 0.16], [0.37, 6.36, 1.03], [9.09, 5.19, 1.71], [3.21, 9.33, 8.57], [5.19, 3.65, 1.54], [6.68, 8.57, 4.83], [10.72, 3.57, 7.34], [10.18, 5.45, 9.06], [7.13, 7.75, 7.35], [3.43, 7.01, 1.89], [8.36, 5.82, 4.13], [0.46, 0.93, 6.56], [5.07, 7.94, 0.03], [3.51, 10.73, 10.81], [2.12, 6.79, 7.44], [2.15, 5.09, 3.43], [6.54, 6.17, 2.33], [10.7, 6.51, 3.36], [7.8, 1.11, 1.71], [7.17, 1.6, 4.89], [4.7, 8.31, 6.56], [2.56, 3.96, 5.76], [1.74, 1.77, 9.89], [4.95, 11.0, 2.02], [5.88, 6.14, 5.66], [10.12, 10.72, 2.0], [10.55, 0.61, 10.7], [4.73, 5.19, 7.79], [5.74, 11.16, 8.86], [7.4, 5.06, 7.62], [7.23, 1.97, 8.28], [2.43, 10.46, 5.86], [2.48, 8.32, 11.0], [10.2, 9.03, 10.65], [5.18, 1.17, 6.54], [0.81, 8.82, 2.44], [9.5, 1.49, 3.63], [5.8, 3.65, 5.89], [9.18, 7.71, 1.4], [7.42, 3.66, 3.05], [10.13, 5.83, 6.0], [9.86, 7.99, 7.91], [4.85, 2.26, 3.97], [0.68, 2.36, 1.07], [8.94, 3.46, 5.55], [1.48, 0.12, 2.26], [3.25, 5.91, 10.59], [1.92, 2.48, 3.47], [10.6, 3.03, 9.96], [9.45, 8.15, 4.92], [8.05, 10.34, 3.46], [1.44, 4.45, 8.89], [8.86, 10.15, 6.36], [1.13, 10.12, 9.71]], "Si": [[3.68, 7.19, 0.26], [2.64, 9.62, 10.04], [6.12, 7.72, 6.07], [0.4, 1.93, 10.7], [9.99, 9.45, 7.29], [6.02, 4.95, 6.81], [11.03, 4.1, 8.85], [8.75, 8.44, 11.18], [0.84, 10.79, 5.77], [5.71, 1.43, 8.15], [8.86, 0.33, 2.69], [7.77, 5.25, 2.7], [5.7, 2.11, 5.34], [1.78, 1.68, 2.07], [9.64, 6.63, 4.63], [10.3, 4.2, 5.9], [10.76, 10.38, 9.96], [0.32, 10.3, 2.76], [4.24, 0.44, 0.74], [1.72, 3.84, 4.34], [10.14, 6.43, 1.76]], "Sr": [[3.84, 3.47, 10.7], [9.13, 1.39, 6.94], [0.9, 6.86, 9.87], [5.74, 8.86, 9.13], [7.6, 0.72, 10.46], [2.71, 0.89, 7.86], [4.69, 5.05, 3.41], [6.19, 8.77, 2.12]], "Zr": [[5.91, 2.04, 2.2], [1.69, 7.09, 2.91], [8.56, 6.54, 8.34], [2.73, 8.52, 6.47], [2.8, 4.99, 7.47]]}}, "density": {"method": "The volume that VASP's r²SCAN+rVV10 gave after the learned potential's quench.", "known_error": "It was 4% from the measured density (root mean square) in 45 oxide glasses and dense films.", "g_per_cm3": 3.33}, "thermal_conductivity": {"method": "Calculated by the harmonic theory of Allen and Feldman, in r²SCAN+rVV10 without spin, by our plane-wave PAW DFT code. That relaxed the cell's atoms again at its volume, to 0.003 eV/Å, and found its force constants by perturbation theory, at 500 eV and Γ. They were interpolated to 4×4×4 wavevectors, with the long-ranged forces of the Born charges. A mode's diffusivity sums its couplings to the others by the heat flux, and we gave that sum's delta function a Gaussian's standard deviation of 1.3 meV, which is four spacings of the lower half of the modes. The modes have Bose–Einstein statistics, and the structure is frozen at every temperature. Anharmonicity, the long free paths of sound waves, any electrons' heat and a film's interfaces are left out.", "known_error": "It usually reads low, and it failed its check on films. For about 55 bulk oxide glasses at room temperature, it gave a median 0.8 of the measured value, and 0.65 to 1.1 for eight in ten. About a quarter of those were measured as diffusivities, which we multiplied by our own heat capacities. For 19 oxide and nitride films the median was 0.8 too, but that range was 0.5 to 1.6, and it predicted the changes between one laboratory's films no better than assuming none. In–Zn and In–Ga–Zn oxides read 0.45 to 0.75, and no oxide of Hf or Zr could be checked. Other temperatures are nearly unchecked, and the cold values can be much lower still, as Si₃N₄'s was at 100 K.", "cautions": ["Some of these results are doubtful; see the notes after them."], "at_300_k_w_per_m_k": 0.696, "along_x_y_and_z_at_300_k_w_per_m_k": [0.609, 0.743, 0.738], "by_temperature_w_per_m_k": {"100 K": 0.403, "150 K": 0.52, "200 K": 0.598, "250 K": 0.654, "300 K": 0.696, "400 K": 0.755, "500 K": 0.793, "600 K": 0.817}, "notes_on_the_results": {"cautions": ["In this cell, some interpolated modes away from Γ are imaginary, and are left out."]}}, "dielectric_response": {"method": "Perturbation theory in r²SCAN+rVV10 by our DFT code, on a shifted 2×2×2 mesh, with the ions' part from the harmonic modes at Γ. One soft mode can dominate that part in a cell.", "known_error": "These weren't themselves checked against measurements. In 356 oxide cells both constants were a median 2% above those of a method in VASP, whose static constant erred by about 25% against measured oxides. That one was 1.6 to 1.8 times too high for five of nine films with much La or Zr, and only 0.4 to 0.6 of the four highest measured constants, those of Nb₂O₅, SrTa₂O₆, LaLuO₃ and a bismuth borate.", "electronic_dielectric_constant": 2.73, "static_dielectric_constant": 8.12, "mean_born_charges_e": {"Al": 2.62, "O": -1.83, "Si": 3.23, "Sr": 2.46, "Zr": 4.51}}, "run_times": ["r²SCAN+rVV10 relaxation, perturbation theory with a field and Allen–Feldman sums in our DFT code (99 atoms): 469 s on 16 vCPUs (AMD EPYC)."]}